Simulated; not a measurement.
{"series": "recombinative desorption, as the site changes (reaction: Cl* + H* → HCl(g); crystal: Si; face: (110); cover of the other sites: H)", "what_changes": "the site", "about": "These values are gathered from the members' own records, and the series may have further members that aren't given here. A pair of members is compared in the methods that have both. The methods disagree on it if two put it in opposite orders, each by more than any stated margin, and it's otherwise too close to tell if one is within that margin. Signs are counted likewise. A percentage is null where the mean size is within the margin. Agreement between methods doesn't show that they're right.", "quantities": [{"quantity": "the barrier from the lowest earlier minimum on the surface to the saddle, in eV", "methods_and_checks": [{"for": ["at two bonded surface atoms (Si–Cl and Si–H)"], "about": "Plane-wave PAW DFT on slabs in the DFT code, with no zero-point terms. A learned potential proposed the structures, r²SCAN+rVV10 converged them, and any other method is a single point on those. This sort of step missed our check against measurements. Against 6 measured barriers to the desorption of H₂ from Si, Ge and diamond, and of HCl and HBr from Ge, with zero-point terms added and the lowest of our mechanisms for each, r²SCAN+rVV10 was off by 0.33 eV on average (15% of their mean size), and too high in 4. On the same structures the error was 0.34 eV (15%) in HSE06-D3(BJ), 0.43 eV (19%) in rev-vdW-DF2, 0.49 eV (21%) in RPBE. Of 8 differences over 0.3 eV between those cases, r²SCAN+rVV10 had the right sign in 8, and was off by 0.63 eV (39%) on average. Most of the references rest on desorption peaks with an assumed prefactor, and are uncertain by about 15%. The largest misses, on diamond, are each for one mechanism. RPBE has no dispersion term, so can put a state that dispersion binds, as it does a large adsorbed molecule, far too high. The methods' agreement is therefore also counted without it. A value “on a cluster” is a hybrid's on the slab, corrected to the named method on a cluster that is cut from it, and so isn't independent of that hybrid's."}, {"for": ["at two top atoms that face each other across a trough (Si–Cl and Si–H)"], "about": "Plane-wave PAW DFT on slabs in the DFT code, with no zero-point terms. A learned potential proposed the structures, r²SCAN+rVV10 converged them, and any other method is a single point on those. This sort of step missed our check against measurements. Against 6 measured barriers to the desorption of H₂ from Si, Ge and diamond, and of HCl and HBr from Ge, with zero-point terms added and the lowest of our mechanisms for each, r²SCAN+rVV10 was off by 0.33 eV on average (15% of their mean size), and too high in 4. On the same structures the error was 0.34 eV (15%) in HSE06-D3(BJ), 0.43 eV (19%) in rev-vdW-DF2, 0.49 eV (21%) in RPBE. Of 8 differences over 0.3 eV between those cases, r²SCAN+rVV10 had the right sign in 8, and was off by 0.63 eV (39%) on average. Most of the references rest on desorption peaks with an assumed prefactor, and are uncertain by about 15%. The largest misses, on diamond, are each for one mechanism. RPBE has no dispersion term, so can put a state that dispersion binds, as it does a large adsorbed molecule, far too high. The methods' agreement is therefore also counted without it."}], "members": [{"member": "at two bonded surface atoms (Si–Cl and Si–H)", "r²SCAN+rVV10": 2.82, "CCSD(T) on a cluster": 2.89, "HSE06-D3(BJ)": 2.74, "rev-vdW-DF2": 2.58, "RPBE": 2.55, "ωB97M-V on a cluster": 2.85}, {"member": "at two top atoms that face each other across a trough (Si–Cl and Si–H)", "r²SCAN+rVV10": 2.96, "HSE06-D3(BJ)": 2.96, "rev-vdW-DF2": 2.76, "RPBE": 2.71}], "agreement": {"margin": 0.03, "all methods but CCSD(T) on a cluster and RPBE and ωB97M-V on a cluster": {"on_each_member's_sign": {"agree": 2, "disagree": 0}, "on_each_pair's_order": {"agree": 1, "disagree": 0}}, "all methods": {"on_each_member's_sign": {"agree": 2, "disagree": 0}, "on_each_pair's_order": {"agree": 1, "disagree": 0}}, "HSE06-D3(BJ) against r²SCAN+rVV10": {"on_each_member's_sign": {"agree": 2, "disagree": 0}, "on_each_pair's_order": {"agree": 1, "disagree": 0}, "mean_difference": -0.04, "mean_absolute_difference_as_percent_of_the_mean_size": 1.4, "mean_absolute_difference_in_changes_between_members_as_percent_of_their_mean_size": 57.1}, "rev-vdW-DF2 against r²SCAN+rVV10": {"on_each_member's_sign": {"agree": 2, "disagree": 0}, "on_each_pair's_order": {"agree": 1, "disagree": 0}, "mean_difference": -0.22, "mean_absolute_difference_as_percent_of_the_mean_size": 7.6, "mean_absolute_difference_in_changes_between_members_as_percent_of_their_mean_size": 28.6}, "RPBE against r²SCAN+rVV10": {"on_each_member's_sign": {"agree": 2, "disagree": 0}, "on_each_pair's_order": {"agree": 1, "disagree": 0}, "mean_difference": -0.26, "mean_absolute_difference_as_percent_of_the_mean_size": 9.0, "mean_absolute_difference_in_changes_between_members_as_percent_of_their_mean_size": 14.3}}}, {"quantity": "the largest rise on the whole way from the reactants to the products, any desorption included, in eV", "methods_and_checks": [{"for": ["at two bonded surface atoms (Si–Cl and Si–H)"], "about": "Plane-wave PAW DFT on slabs in the DFT code, with no zero-point terms. A learned potential proposed the structures, r²SCAN+rVV10 converged them, and any other method is a single point on those. This sort of step missed our check against measurements. Against 6 measured barriers to the desorption of H₂ from Si, Ge and diamond, and of HCl and HBr from Ge, with zero-point terms added and the lowest of our mechanisms for each, r²SCAN+rVV10 was off by 0.33 eV on average (15% of their mean size), and too high in 4. On the same structures the error was 0.34 eV (15%) in HSE06-D3(BJ), 0.43 eV (19%) in rev-vdW-DF2, 0.49 eV (21%) in RPBE. Of 8 differences over 0.3 eV between those cases, r²SCAN+rVV10 had the right sign in 8, and was off by 0.63 eV (39%) on average. Most of the references rest on desorption peaks with an assumed prefactor, and are uncertain by about 15%. The largest misses, on diamond, are each for one mechanism. RPBE has no dispersion term, so can put a state that dispersion binds, as it does a large adsorbed molecule, far too high. The methods' agreement is therefore also counted without it. A value “on a cluster” is a hybrid's on the slab, corrected to the named method on a cluster that is cut from it, and so isn't independent of that hybrid's."}, {"for": ["at two top atoms that face each other across a trough (Si–Cl and Si–H)"], "about": "Plane-wave PAW DFT on slabs in the DFT code, with no zero-point terms. A learned potential proposed the structures, r²SCAN+rVV10 converged them, and any other method is a single point on those. This sort of step missed our check against measurements. Against 6 measured barriers to the desorption of H₂ from Si, Ge and diamond, and of HCl and HBr from Ge, with zero-point terms added and the lowest of our mechanisms for each, r²SCAN+rVV10 was off by 0.33 eV on average (15% of their mean size), and too high in 4. On the same structures the error was 0.34 eV (15%) in HSE06-D3(BJ), 0.43 eV (19%) in rev-vdW-DF2, 0.49 eV (21%) in RPBE. Of 8 differences over 0.3 eV between those cases, r²SCAN+rVV10 had the right sign in 8, and was off by 0.63 eV (39%) on average. Most of the references rest on desorption peaks with an assumed prefactor, and are uncertain by about 15%. The largest misses, on diamond, are each for one mechanism. RPBE has no dispersion term, so can put a state that dispersion binds, as it does a large adsorbed molecule, far too high. The methods' agreement is therefore also counted without it."}], "members": [{"member": "at two bonded surface atoms (Si–Cl and Si–H)", "r²SCAN+rVV10": 3.12, "CCSD(T) on a cluster": 3.07, "HSE06-D3(BJ)": 3.06, "rev-vdW-DF2": 2.85, "RPBE": 2.55, "ωB97M-V on a cluster": 3.14}, {"member": "at two top atoms that face each other across a trough (Si–Cl and Si–H)", "r²SCAN+rVV10": 3.12, "HSE06-D3(BJ)": 3.13, "rev-vdW-DF2": 3.07, "RPBE": 2.71}], "agreement": {"margin": 0.03, "all methods but CCSD(T) on a cluster and RPBE and ωB97M-V on a cluster": {"on_each_member's_sign": {"agree": 2, "disagree": 0}, "on_each_pair's_order": {"agree": 0, "disagree": 0, "too_close_to_tell": 1}}, "all methods": {"on_each_member's_sign": {"agree": 2, "disagree": 0}, "on_each_pair's_order": {"agree": 0, "disagree": 0, "too_close_to_tell": 1}}, "HSE06-D3(BJ) against r²SCAN+rVV10": {"on_each_member's_sign": {"agree": 2, "disagree": 0}, "on_each_pair's_order": {"agree": 0, "disagree": 0, "too_close_to_tell": 1}, "mean_difference": -0.025, "mean_absolute_difference_as_percent_of_the_mean_size": 1.1, "mean_absolute_difference_in_changes_between_members_as_percent_of_their_mean_size": null}, "rev-vdW-DF2 against r²SCAN+rVV10": {"on_each_member's_sign": {"agree": 2, "disagree": 0}, "on_each_pair's_order": {"agree": 0, "disagree": 0, "too_close_to_tell": 1}, "mean_difference": -0.16, "mean_absolute_difference_as_percent_of_the_mean_size": 5.1, "mean_absolute_difference_in_changes_between_members_as_percent_of_their_mean_size": null}, "RPBE against r²SCAN+rVV10": {"on_each_member's_sign": {"agree": 2, "disagree": 0}, "on_each_pair's_order": {"agree": 0, "disagree": 0, "too_close_to_tell": 1}, "mean_difference": -0.49, "mean_absolute_difference_as_percent_of_the_mean_size": 15.7, "mean_absolute_difference_in_changes_between_members_as_percent_of_their_mean_size": null}}}, {"quantity": "the reaction energy, in eV", "methods_and_checks": [{"for": ["at two bonded surface atoms (Si–Cl and Si–H)"], "about": "Plane-wave PAW DFT on slabs in the DFT code, with no zero-point terms. A learned potential proposed the structures, r²SCAN+rVV10 converged them, and any other method is a single point on those. This sort of step missed our check against measurements. Against 6 measured barriers to the desorption of H₂ from Si, Ge and diamond, and of HCl and HBr from Ge, with zero-point terms added and the lowest of our mechanisms for each, r²SCAN+rVV10 was off by 0.33 eV on average (15% of their mean size), and too high in 4. On the same structures the error was 0.34 eV (15%) in HSE06-D3(BJ), 0.43 eV (19%) in rev-vdW-DF2, 0.49 eV (21%) in RPBE. Of 8 differences over 0.3 eV between those cases, r²SCAN+rVV10 had the right sign in 8, and was off by 0.63 eV (39%) on average. Most of the references rest on desorption peaks with an assumed prefactor, and are uncertain by about 15%. The largest misses, on diamond, are each for one mechanism. RPBE has no dispersion term, so can put a state that dispersion binds, as it does a large adsorbed molecule, far too high. The methods' agreement is therefore also counted without it. A value “on a cluster” is a hybrid's on the slab, corrected to the named method on a cluster that is cut from it, and so isn't independent of that hybrid's."}, {"for": ["at two top atoms that face each other across a trough (Si–Cl and Si–H)"], "about": "Plane-wave PAW DFT on slabs in the DFT code, with no zero-point terms. A learned potential proposed the structures, r²SCAN+rVV10 converged them, and any other method is a single point on those. This sort of step missed our check against measurements. Against 6 measured barriers to the desorption of H₂ from Si, Ge and diamond, and of HCl and HBr from Ge, with zero-point terms added and the lowest of our mechanisms for each, r²SCAN+rVV10 was off by 0.33 eV on average (15% of their mean size), and too high in 4. On the same structures the error was 0.34 eV (15%) in HSE06-D3(BJ), 0.43 eV (19%) in rev-vdW-DF2, 0.49 eV (21%) in RPBE. Of 8 differences over 0.3 eV between those cases, r²SCAN+rVV10 had the right sign in 8, and was off by 0.63 eV (39%) on average. Most of the references rest on desorption peaks with an assumed prefactor, and are uncertain by about 15%. The largest misses, on diamond, are each for one mechanism. RPBE has no dispersion term, so can put a state that dispersion binds, as it does a large adsorbed molecule, far too high. The methods' agreement is therefore also counted without it."}], "members": [{"member": "at two bonded surface atoms (Si–Cl and Si–H)", "r²SCAN+rVV10": 3.12, "CCSD(T) on a cluster": 3.07, "HSE06-D3(BJ)": 3.06, "rev-vdW-DF2": 2.85, "RPBE": 2.44, "ωB97M-V on a cluster": 3.14}, {"member": "at two top atoms that face each other across a trough (Si–Cl and Si–H)", "r²SCAN+rVV10": 3.12, "HSE06-D3(BJ)": 3.13, "rev-vdW-DF2": 3.07, "RPBE": 2.61}], "agreement": {"margin": 0.03, "all methods but CCSD(T) on a cluster and RPBE and ωB97M-V on a cluster": {"on_each_member's_sign": {"agree": 2, "disagree": 0}, "on_each_pair's_order": {"agree": 0, "disagree": 0, "too_close_to_tell": 1}}, "all methods": {"on_each_member's_sign": {"agree": 2, "disagree": 0}, "on_each_pair's_order": {"agree": 0, "disagree": 0, "too_close_to_tell": 1}}, "HSE06-D3(BJ) against r²SCAN+rVV10": {"on_each_member's_sign": {"agree": 2, "disagree": 0}, "on_each_pair's_order": {"agree": 0, "disagree": 0, "too_close_to_tell": 1}, "mean_difference": -0.025, "mean_absolute_difference_as_percent_of_the_mean_size": 1.1, "mean_absolute_difference_in_changes_between_members_as_percent_of_their_mean_size": null}, "rev-vdW-DF2 against r²SCAN+rVV10": {"on_each_member's_sign": {"agree": 2, "disagree": 0}, "on_each_pair's_order": {"agree": 0, "disagree": 0, "too_close_to_tell": 1}, "mean_difference": -0.16, "mean_absolute_difference_as_percent_of_the_mean_size": 5.1, "mean_absolute_difference_in_changes_between_members_as_percent_of_their_mean_size": null}, "RPBE against r²SCAN+rVV10": {"on_each_member's_sign": {"agree": 2, "disagree": 0}, "on_each_pair's_order": {"agree": 0, "disagree": 0, "too_close_to_tell": 1}, "mean_difference": -0.595, "mean_absolute_difference_as_percent_of_the_mean_size": 19.1, "mean_absolute_difference_in_changes_between_members_as_percent_of_their_mean_size": null}}}]}